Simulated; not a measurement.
{"formula": "AgCuCdSiTe4", "space_group": "I-4", "property": "refractive index and optical absorption", "method": {"name": "r²SCAN+rVV10 by independent particles, moved to HSE06's gap, without excitons, local fields, phonons or spin–orbit coupling", "program": "dft", "known_error": "In our tests on 54 crystals with direct gaps over 1.2 eV, it missed the refractive index measured below the gap by 3% on average, while Abbe numbers were about a quarter too high, and absorption near the edge was often only half the measured."}, "notes": ["The onsets share the error of HSE06's gap. In our tests on 80 compounds of Cu or Ag, HSE06 missed the measured gap by 0.35 eV on average, and was usually too narrow.", "The remaining notes are on the crystal's structure and ground state.", "r²SCAN+rVV10 puts Cu's and Ag's filled d levels too high, so such a compound's gap is typically 0.6 to 1.1 eV too narrow, and can close.", "With spin–orbit coupling a gap in r²SCAN+rVV10 is usually too narrow, so it needn't be nearer the real one than the gap without."], "caution": "Some of these results are doubtful; see the notes after them.", "structure": {"cell": {"a": 6.231, "c": 12.028}, "sites": [["Ag", "2a", 0, 0, 0], ["Cu", "2b", 0, 0, 0.5], ["Cd", "2c", 0, 0.5, 0.25], ["Si", "2d", 0, 0.5, 0.75], ["Te", "8g", 0.2151, 0.2581, 0.6214]], "relaxed_in": "r²SCAN+rVV10", "starting_structure": "a calculated one from the Open Quantum Materials Database"}, "values": {"refractive_index_at_long_wavelengths": 3.06, "electronic_permittivity": 9.36, "refractive_index_at_589_nm": 3.68, "refractive_index_at_589_nm_by_polarisation": {"across c": 3.63, "along c": 3.77}, "birefringence_at_long_wavelengths": 0.069, "birefringence_at_589_nm": 0.136, "abbe_number": null, "onset_of_direct_absorption_at_1_per_μm_eV": 1.22, "onset_above_band_gap_eV": 0.06, "onset_of_direct_absorption_at_10_per_μm_eV": 2.03, "direct_absorption_at_589_nm_per_μm": 12, "efficiency_of_an_ideal_solar_cell_0.5_μm_thick_by_direct_absorption_percent": 30.9}, "ground_state": {"method": "r²SCAN+rVV10", "program": "dft", "energy_above_hull_meV_per_atom": 9, "magnetic_order": "none"}, "notes_on_the_results": {"notes": ["Every transition is moved up by 0.52 eV, which makes the least direct gap 1.17 eV, as in HSE06. That is also its band gap.", "The transition across r²SCAN+rVV10's least direct gap, at Γ, is allowed: its Kane energy 2|p|²/m is 3.7 eV, as a mean over polarisations (5.6 across c and 0.00 along c). That is summed over the 2 transitions within about 0.03 eV of the lowest. Another strong transition lies only 0.07 eV higher, and isn't counted.", "The polarisations' onsets lie close together: their spread, from where one reaches 1 per μm to where all do, is 0.06 eV.", "Up to 8 eV, the mean ε₂, smoothed, has peaks of 6.4 at 2.4 eV, 12 at 3.8 eV and 12 at 4.6 eV.", "Light of 589 nm lies above the direct gap, so the index there is the real part of a complex one, which we haven't tested and which can change fast with the wavelength. The mean index doesn't rise from 656 nm to 486, where it is 3.54 and 3.16, so it has no Abbe number.", "Sunlight (AM1.5G) offers 41.7 mA/cm² above the band gap of 1.17 eV, of which a film 500 nm thick on a mirror, with no reflection at its front, absorbs 38.6. With only the radiative loss of a perfect absorber with that gap, a film's efficiency would be 30.9%.", "Spin–orbit coupling, which is left out, narrows the least direct gap by 0.23 eV, and may move the onsets by as much."]}, "run_times": {"this_property": ["HSE06 single point with band energies (8 atoms, 75 k-points, bands at 1 k-point): 91 s on 16 vCPUs (AMD EPYC).", "r²SCAN+rVV10 single point with independent-particle optics, 2 runs (8 atoms, 128 k-points): 36 s (1 k-point for the optics, 14 empty bands) and 2.7 min (42 empty bands) on 4 vCPUs (AMD EPYC).", "Together these used 37 vCPU-minutes."]}}